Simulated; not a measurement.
{"formula": "KNiAsO4", "space_group": "R-3", "property": "band gap and magnetic moments under pressure", "method": {"name": "r²SCAN+U (U = 2.4 eV on Ni), from cells of slightly less and more volume with the shape and atoms relaxed, at 0 K", "program": "dft", "known_error": "In our tests of r²SCAN on nine mostly stiff crystals without moments, the gap's dE/d ln V was on average 1.0 eV from the measured one and its dE/dP 7 meV per GPa, though a soft crystal's error per GPa can be many times that, and those tests say nothing of a magnet's slopes."}, "notes": ["The remaining notes are on the crystal's structure and ground state.", "In our tests on oxides of divalent Mn or Ni, the gap in r²SCAN with a U was mostly too narrow, by up to 1.8 eV.", "r²SCAN+U can choose the wrong magnetic order, or give one to a crystal that really has none."], "values": {"gap_slope_with_pressure_meV_per_GPa": 31.5, "gap_slope_with_log_volume_eV": -2.17, "least_direct_gap_slope_with_log_volume_eV": -2.15, "log_moment_slope_with_log_volume": 0.0, "hydrostatic_bulk_modulus_GPa": 68.8}, "structure": {"cell": {"a": 4.993, "c": 28.644}, "sites": [["K", "6c", 0, 0, 0.2112], ["Ni", "6c", 0, 0, 0.3347], ["As", "6c", 0, 0, 0.0606], ["O", "6c", 0, 0, 0.1189], ["O", "18f", 0.0052, 0.3441, 0.6249]], "relaxed_in": "r²SCAN+U (U = 2.4 eV on Ni)", "starting_structure": "a calculated one from the Materials Project"}, "ground_state": {"method": "r²SCAN+U", "program": "dft", "energy_above_hull_meV_per_atom": 0, "band_gap_eV": 3.75, "magnetic_order": "antiferromagnetic"}, "notes_on_the_results": {"notes": ["With 2% less and more volume (steps of 0.02 in ln V), and the shape and atoms relaxed, in the same magnetic order, the pressure changes by +1.47 and −1.28 GPa, which is a bulk modulus of 68.8 GPa. Each 1% of volume changes a by 0.29% and c by 0.42%.", "The r²SCAN+U gap changes by +44 meV when squeezed and by −43 meV when stretched, so dE/d ln V is −2.17 eV and dE/dP is 31.5 meV per GPa.", "The least direct gap changes by +44 meV when squeezed and by −42 meV when stretched, so its dE/d ln V is −2.15 eV and its dE/dP is 31.2 meV per GPa.", "The integral of the spin density's size, which is 0.28 μB per atom, changes by 0.00% when squeezed and by 0.00% when stretched, so d ln m/d ln V is 0.00."]}, "run_times": {"this_property": ["r²SCAN+U relaxation in a fixed cell, 11 runs (28 atoms, 112 k-points, spin-polarised): from 55 s (2 steps) to 1.8 min (5 steps) on 16 vCPUs (AMD EPYC), summing to 14 min.", "r²SCAN+U single point with band energies, 3 runs (28 atoms, 112 k-points, bands at 48 k-points, spin-polarised): 45 to 66 s each on 16 vCPUs (AMD EPYC), summing to 2.7 min.", "Together these used 4.5 vCPU-hours."]}}